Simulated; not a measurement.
{"formula": "Na2Cr2SnS6", "space_group": "C2/m", "property": "refractive index and optical absorption", "method": {"name": "r²SCAN by independent particles, moved to HSE06's gap, without excitons, local fields, phonons or spin–orbit coupling", "program": "dft", "known_error": "We have no test on magnets, and in our tests on 54 other crystals with direct gaps over 1.2 eV, it missed the refractive index measured below the gap by 3% on average."}, "notes": ["In a magnet one shift for all transitions is crude, and those within an ion's own shell, which colour many such crystals, are missing.", "HSE06 can open a false gap in a magnetic chalcogenide, pnictide or intermetallic compound of V, Cr, Fe, Co or Ni that is really a metal, or make a real gap far too wide: in one of our tests three times the measured one.", "The onsets share the error of HSE06's gap. In our tests on 44 magnetic insulators of 3d metals, HSE06 missed the measured gap, mostly an edge of absorption, by 0.7 eV on average, and was usually too wide.", "The remaining notes are on the crystal's structure and ground state.", "r²SCAN can choose the wrong magnetic order, or give one to a crystal that really has none."], "caution": "The crystal's structure or ground state is in some doubt; see the notes after the results.", "values": {"refractive_index_at_long_wavelengths": 2.53, "electronic_permittivity": 6.42, "refractive_index_at_589_nm": 2.77, "refractive_index_at_589_nm_by_polarisation": {"perpendicular to the ab plane": 2.46, "along b": 2.9, "along a": 2.92}, "birefringence_at_long_wavelengths": 0.314, "birefringence_at_589_nm": 0.455, "abbe_number": 6.8, "onset_of_direct_absorption_at_1_per_μm_eV": 2.81, "onset_above_band_gap_eV": 0.23, "onset_of_direct_absorption_at_10_per_μm_eV": 3.01, "direct_absorption_at_589_nm_per_μm": 0, "efficiency_of_an_ideal_solar_cell_0.5_μm_thick_by_direct_absorption_percent": 6.4}, "structure": {"cell": {"a": 6.196, "b": 10.813, "c": 6.983, "beta": 106.71}, "sites": [["Na", "4g", 0, 0.1638, 0], ["Cr", "4h", 0, 0.3328, 0.5], ["Sn", "2c", 0, 0, 0.5], ["S", "4i", 0.2791, 0, 0.296], ["S", "8j", 0.2386, 0.1753, 0.7014]], "relaxed_in": "r²SCAN", "starting_structure": "a calculated one from the Alexandria database"}, "ground_state": {"method": "r²SCAN", "program": "dft", "energy_above_hull_meV_per_atom": 0, "magnetic_order": "antiferromagnetic"}, "notes_on_the_results": {"notes": ["Every transition is moved up by 0.65 eV, which makes the least direct gap 2.75 eV, as in HSE06. The band gap in HSE06 is 2.58 eV, and without phonons nothing is absorbed between the two.", "The transition across r²SCAN's least direct gap is weak: its Kane energy 2|p|²/m is 0.01 eV, as a mean over polarisations. The first transition at that point whose mean Kane energy is 1 eV or more lies 1.69 eV higher.", "Some polarisation reaches 1 per μm at 2.79 eV, and at 2.92 eV all of them do, a spread of 0.13 eV. The first polarisation lies along a and the last along b, 90° apart.", "Up to 10 eV, the mean ε₂, smoothed by 0.1 eV, has peaks of 7.8 at 3.6 eV, 7.6 at 5.0 eV and 8.4 at 6.9 eV.", "Sunlight (AM1.5G) offers 5.3 mA/cm² above the band gap of 2.58 eV, of which a film 500 nm thick on a mirror, with no reflection at its front, absorbs 3.1 by direct transitions. With only the radiative loss of a perfect absorber with that gap, a film's efficiency would be 6.4%.", "The remaining notes are on the crystal's structure and ground state.", "Without a U, the gap in r²SCAN of a compound with moments on an open d shell can be several times too narrow."]}, "run_times": {"this_property": ["HSE06 single point with band energies (22 atoms, 18 k-points, bands at 9 k-points, spin-polarised): 40 s on 16 vCPUs (AMD EPYC).", "r²SCAN single point with independent-particle optics (22 atoms, 90 k-points, 202 bands, k·p interpolation between the k-points, spin-polarised): 97 s on 16 vCPUs (AMD EPYC).", "r²SCAN single point with independent-particle optics (22 atoms, 90 k-points, 1 k-point for the optics, 56 empty bands, spin-polarised): 43 s on 16 vCPUs (AMD EPYC).", "Together these used 48 vCPU-minutes."]}}